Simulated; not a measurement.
{"formula": "BaLa3Ti4O12", "space_group": "P1", "property": "phonon spectrum", "method": {"name": "harmonic phonons by finite displacements in r²SCAN+U", "program": "The DFT code for the forces and phonopy 4.13 for the interpolation, with our own scripts for the force constants and sums", "known_error": "In our tests of r²SCAN on magnetic insulators, mostly with a U, the highest optical frequency at Γ, without any longitudinal shift, was typically 1% from the measured one and at worst 35% (17 crystals), and the entropy, which lacks the spins' part, up to 22% too low (4)."}, "notes": ["The force constants are from frozen waves at 8 distinct wavevectors, on a superlattice that is at least 11 Å across.", "The LO–TO splitting is from Born charges and ε∞ found by perturbation theory with PBEsol+U, on the crystal as relaxed in PBEsol+U, with a U of 4 eV on Ti, so the longitudinal modes and the highest frequency are less sure than the rest.", "The optical frequencies at Γ are without the shift of the longitudinal modes.", "The sums over the modes are given whether or not the crystal survives to each temperature, and leave out anharmonicity, thermal expansion and the spins' part.", "The forces are those of its calculated ferrimagnetic order at 0 K.", "An instability between the calculated wavevectors could be missed, as could a weak one to a uniform strain.", "The Debye temperature is that of a Debye spectrum with the same mean frequency, and can lie far from the usual one, which rests on the sound waves.", "The dispersion's lines are in the reciprocal axes of the conventional cell, and run from Γ up to the wave that doubles the primitive cell. A point with * is interpolated, which is least sure for the lowest branches, and can make a real mode imaginary. At ζ = 0 the longitudinal modes have their shift for that direction.", "Wavevectors q are in the reciprocal axes of the conventional cell.", "The remaining notes are on the crystal's structure and ground state.", "r²SCAN+U can choose the wrong magnetic order, or give one to a crystal that really has none.", "A U can give moments to a compound with one d electron that really has none, as it does the metal SrVO₃, and VO₂, whose ions really pair.", "With a U, an order of the d orbitals can distort a crystal far more than it really does."], "caution": "Some of these results are doubtful; see the notes after them.", "structure": {"cell": {"a": 5.631, "b": 5.663, "c": 7.947, "alpha": 90.21, "beta": 90.17, "gamma": 90.01}, "sites": [["Ba", "1a", 0, 0, 0], ["La", "1a", 0.0532, 0.9889, 0.5001], ["La", "1a", 0.4873, 0.4896, 0.9993], ["La", "1a", 0.5456, 0.4957, 0.4988], ["Ti", "1a", 0.0174, 0.4935, 0.748], ["Ti", "1a", 0.0175, 0.4938, 0.2512], ["Ti", "1a", 0.521, 0.997, 0.2508], ["Ti", "1a", 0.5215, 0.9967, 0.7476], ["O", "1a", 0.0415, 0.5382, 0.0091], ["O", "1a", 0.2394, 0.2303, 0.7644], ["O", "1a", 0.2461, 0.2374, 0.2331], ["O", "1a", 0.2882, 0.7162, 0.2982], ["O", "1a", 0.3056, 0.7227, 0.7077], ["O", "1a", 0.51, 0.9192, 0.0074], ["O", "1a", 0.5246, 0.065, 0.4943], ["O", "1a", 0.7186, 0.2856, 0.7826], ["O", "1a", 0.7327, 0.293, 0.2146], ["O", "1a", 0.8027, 0.7637, 0.2943], ["O", "1a", 0.8066, 0.7702, 0.7082], ["O", "1a", 0.9931, 0.4164, 0.4931]], "relaxed_in": "r²SCAN+U (U = 1.4 eV on Ti)", "starting_structure": "a guess, made by putting other elements into another crystal's structure, and relaxing or resizing it with learned potentials"}, "values": {"has_imaginary_modes": false, "highest_frequency_cm-1": 681, "optical_frequencies_at_gamma_cm-1": [69, 82, 93, 100, 108, 114, 116, 122, 130, 142, 151, 156, 163, 167, 173, 177, 184, 230, 238, 244, 249, 265, 266, 280, 285, 294, 300, 306, 308, 316, 319, 323, 331, 336, 348, 354, 369, 371, 395, 397, 413, 421, 428, 460, 472, 483, 494, 498, 504, 506, 512, 525, 534, 537, 627, 656, 679], "highest_longitudinal_frequency_at_gamma_cm-1": 681, "frequencies_at_zone_boundary_cm-1": {"q = (0, 0, 1/2)": [51, 60, 67, 71, 103, 104, 105, 110, 113, 115, 118, 120, 140, 146, 161, 170, 173, 179, 181, 200, 223, 234, 245, 261, 263, 271, 286, 290, 295, 297, 305, 311, 314, 321, 328, 330, 341, 345, 353, 368, 402, 408, 412, 425, 426, 446, 460, 465, 486, 489, 501, 506, 510, 513, 526, 532, 614, 657, 664, 679], "q = (1/2, 1/2, 0)": [64, 70, 80, 83, 87, 94, 99, 104, 109, 110, 128, 138, 165, 170, 176, 184, 186, 204, 223, 234, 239, 244, 252, 256, 258, 271, 276, 277, 286, 293, 298, 304, 311, 318, 318, 324, 330, 336, 338, 353, 400, 407, 416, 426, 438, 467, 472, 478, 491, 500, 506, 512, 513, 518, 525, 534, 611, 632, 655, 669], "q = (1/2, 0, 0)": [68, 75, 80, 85, 88, 95, 104, 105, 113, 118, 120, 126, 169, 175, 181, 184, 194, 204, 208, 211, 225, 233, 251, 262, 272, 276, 280, 284, 291, 302, 308, 318, 322, 327, 336, 338, 339, 351, 366, 372, 374, 379, 387, 402, 439, 454, 464, 479, 490, 496, 506, 508, 511, 518, 523, 534, 632, 645, 657, 673], "q = (1/2, 1/2, 1/2)": [73, 79, 82, 84, 86, 95, 97, 103, 114, 116, 122, 126, 168, 185, 191, 205, 207, 211, 213, 218, 227, 234, 241, 248, 261, 263, 270, 278, 285, 295, 298, 303, 307, 318, 326, 343, 348, 356, 366, 370, 372, 386, 392, 400, 463, 471, 474, 482, 487, 501, 501, 506, 511, 518, 524, 527, 625, 642, 660, 665], "q = (0, 1/2, 0)": [74, 75, 77, 86, 90, 95, 97, 102, 112, 115, 119, 126, 154, 164, 173, 178, 189, 200, 203, 207, 226, 229, 241, 248, 258, 262, 267, 272, 288, 303, 307, 311, 318, 324, 326, 332, 343, 360, 362, 364, 377, 380, 393, 400, 461, 467, 477, 487, 490, 497, 501, 506, 513, 518, 519, 529, 643, 654, 664, 676], "q = (1/2, 0, 1/2)": [75, 80, 85, 88, 92, 94, 97, 105, 107, 109, 115, 120, 169, 174, 185, 194, 200, 204, 207, 213, 245, 247, 258, 262, 263, 273, 278, 284, 297, 306, 310, 316, 319, 323, 332, 334, 353, 355, 362, 368, 373, 380, 387, 398, 436, 453, 462, 473, 483, 492, 503, 506, 516, 517, 528, 534, 635, 654, 665, 675], "q = (0, 1/2, 1/2)": [79, 80, 82, 85, 93, 94, 98, 100, 106, 110, 111, 115, 154, 168, 175, 183, 192, 202, 211, 217, 224, 231, 236, 238, 260, 269, 278, 281, 290, 300, 314, 315, 318, 328, 329, 334, 342, 348, 355, 365, 376, 381, 389, 392, 457, 470, 477, 481, 489, 495, 499, 501, 518, 519, 523, 529, 643, 661, 668, 679]}, "dispersion_cm-1": {"(ζ, 0, 0)": {"ζ = 0": [0, 0, 0, 70, 82, 93, 101, 109, 114, 116, 126, 130, 143, 156, 163, 165, 173, 176, 184, 194, 231, 238, 244, 251, 265, 268, 280, 285, 295, 303, 307, 315, 317, 322, 331, 336, 348, 353, 368, 370, 395, 396, 407, 419, 423, 452, 460, 472, 488, 494, 501, 505, 509, 522, 534, 535, 627, 638, 658, 679], "ζ = 1/4*": [43, 51, 72, 81, 85, 96, 101, 105, 115, 120, 121, 130, 154, 157, 169, 173, 185, 192, 201, 215, 221, 226, 244, 257, 264, 270, 276, 293, 296, 300, 312, 318, 320, 330, 332, 336, 343, 355, 357, 366, 385, 394, 407, 412, 424, 449, 464, 478, 489, 495, 502, 507, 509, 523, 526, 534, 629, 644, 655, 678], "ζ = 1/2": [68, 75, 80, 85, 88, 95, 104, 105, 113, 118, 120, 126, 169, 175, 181, 184, 194, 204, 208, 211, 225, 233, 251, 262, 272, 276, 280, 284, 291, 302, 308, 318, 322, 327, 336, 338, 339, 351, 366, 372, 374, 379, 387, 402, 439, 454, 464, 479, 490, 496, 506, 508, 511, 518, 523, 534, 632, 645, 657, 673]}, "(0, ζ, 0)": {"ζ = 0": [0, 0, 0, 70, 82, 93, 100, 109, 115, 117, 122, 130, 142, 152, 157, 163, 168, 176, 184, 200, 230, 238, 244, 249, 265, 266, 281, 285, 295, 300, 307, 311, 317, 319, 331, 336, 348, 353, 366, 370, 395, 397, 412, 421, 427, 459, 472, 477, 484, 494, 499, 504, 507, 514, 525, 535, 627, 649, 669, 679], "ζ = 1/4*": [49, 51, 75, 83, 84, 87, 99, 107, 116, 118, 122, 126, 142, 156, 163, 164, 174, 190, 199, 215, 224, 228, 239, 243, 261, 266, 272, 288, 292, 300, 310, 313, 320, 325, 331, 336, 343, 349, 358, 368, 388, 392, 401, 407, 440, 464, 478, 485, 487, 492, 501, 504, 513, 515, 523, 530, 638, 648, 666, 679], "ζ = 1/2": [74, 75, 77, 86, 90, 95, 97, 102, 112, 115, 119, 126, 154, 164, 173, 178, 189, 200, 203, 207, 226, 229, 241, 248, 258, 262, 267, 272, 288, 303, 307, 311, 318, 324, 326, 332, 343, 360, 362, 364, 377, 380, 393, 400, 461, 467, 477, 487, 490, 497, 501, 506, 513, 518, 519, 529, 643, 654, 664, 676]}, "(0, 0, ζ)": {"ζ = 0": [0, 0, 0, 69, 84, 93, 100, 108, 114, 121, 122, 130, 142, 151, 159, 166, 173, 176, 184, 197, 231, 238, 245, 249, 265, 266, 281, 285, 295, 300, 306, 311, 317, 322, 328, 336, 348, 353, 368, 369, 395, 396, 413, 421, 428, 451, 460, 473, 483, 494, 501, 505, 508, 518, 525, 536, 623, 656, 659, 681], "ζ = 1/4*": [32, 38, 64, 69, 87, 93, 102, 109, 114, 119, 121, 127, 146, 149, 154, 166, 173, 176, 182, 205, 226, 239, 248, 253, 262, 272, 275, 283, 292, 300, 307, 310, 320, 323, 326, 340, 344, 352, 354, 369, 398, 405, 412, 421, 427, 449, 459, 471, 484, 494, 500, 503, 510, 515, 525, 534, 619, 657, 660, 680], "ζ = 1/2": [51, 60, 67, 71, 103, 104, 105, 110, 113, 115, 118, 120, 140, 146, 161, 170, 173, 179, 181, 200, 223, 234, 245, 261, 263, 271, 286, 290, 295, 297, 305, 311, 314, 321, 328, 330, 341, 345, 353, 368, 402, 408, 412, 425, 426, 446, 460, 465, 486, 489, 501, 506, 510, 513, 526, 532, 614, 657, 664, 679]}}, "density_of_states": {"bin_width_cm-1": 40, "percent_of_modes": [0, 5, 12, 4, 8, 8, 8, 10, 10, 6, 3, 5, 11, 4, 0, 2, 5, 0]}, "mean_frequency_cm-1": 312, "mean_frequency_by_element_cm-1": {"Ba": 121, "La": 117, "Ti": 305, "O": 379}, "debye_temperature_of_the_mean_frequency_K": 599, "widest_gap_cm-1": 71, "branch_groups": [{"branches": 56, "range_cm-1": [0, 540], "kinetic_energy_percent": {"O": 58, "Ti": 21, "La": 16}}, {"branches": 4, "range_cm-1": [611, 681], "kinetic_energy_percent": {"O": 94}}], "zero_point_energy_meV_per_atom": 58.1, "vibrational_free_energy_meV_per_atom": {"50 K": 58, "100 K": 56, "200 K": 46, "298 K": 27, "600 K": -67, "1000 K": -249}, "vibrational_entropy_J_per_K_mol_atoms": {"50 K": 1.6, "100 K": 5.6, "200 K": 14.3, "298 K": 21.7, "600 K": 37.2, "1000 K": 49.5}, "isochoric_heat_capacity_J_per_K_mol_atoms": {"50 K": 3.4, "100 K": 8.8, "200 K": 16.5, "298 K": 20.2, "600 K": 23.5, "1000 K": 24.4}, "isochoric_specific_heat_at_298_K_J_per_g_K": 0.431, "mean_on_site_force_constant_N_per_m": {"Ba": 143, "La": 152, "Ti": 297, "O": 157}, "rms_displacement_along_one_axis_at_298_K_Å": {"Ba": 0.073, "La": 0.079, "Ti": 0.061, "O": 0.086}, "rms_displacement_along_one_axis_at_0_K_Å": {"Ba": 0.034, "La": 0.035, "Ti": 0.037, "O": 0.059}, "rms_displacement_by_axis_at_298_K_Å": {"Ba": {"a": 0.074, "b": 0.072, "c": 0.074}, "La": {"a": 0.082, "b": 0.076, "c": 0.078}, "Ti": {"a": 0.061, "b": 0.06, "c": 0.061}, "O": {"a": 0.09, "b": 0.084, "c": 0.086}}}, "ground_state": {"method": "r²SCAN+U", "program": "dft", "energy_above_hull_meV_per_atom": 7, "magnetic_order": "ferrimagnetic", "kind_of_order_is_decided_in_this_method": false}, "notes_on_the_results": {"notes": ["The zone's boundary is listed only where a wave doubles the cell. The softest mode there has 70% of its kinetic energy on La and 13% on O, and moves the atoms mostly along a. La moves furthest.", "Its d or f orbitals are ordered, and how its modes split depends on which of their states the search found.", "The remaining notes are on the crystal's structure and ground state.", "The crystal's relaxation began in space group Pm with 20 atoms in the primitive cell, and didn't keep that symmetry.", "Against the structure on which the magnetic orders were first compared, the lowest one's relaxation shifts atoms by up to 0.08 Å."]}, "run_times": {"this_property": ["r²SCAN+U single point, 541 runs (spin-polarised): from 53 s (20 atoms, 256 k-points) to 20 min (40 atoms, 128 k-points) on 16 vCPUs, summing to 40 h.", "PBEsol+U single point, 4 runs (20 atoms, spin-polarised): from 27 s to 41 s (both of those: 36 k-points) on 4 vCPUs (Intel Xeon), summing to 2.4 min.", "PBEsol+U single point (20 atoms, 150 k-points, spin-polarised): 43 s on 16 vCPUs (Intel Xeon).", "PBEsol+U search for the lowest filling of the orbitals, 2 runs (20 atoms, 12 k-points, spin-polarised, light settings): 49 s to 1.9 min each on 4 vCPUs (Intel Xeon).", "PBEsol+U relaxation (20 atoms, 36 k-points, spin-polarised, 8 steps): 52 s on 16 vCPUs (Intel Xeon).", "PBEsol+U single point with band energies, 2 runs (20 atoms, 150 k-points, spin-polarised): 48 s (bands at 101 k-points) and 2.5 min (bands at 147 k-points) on 16 vCPUs.", "PBEsol+U DFPT permittivity and Born charges with their ground state (20 atoms, 64 k-points, further k-points of its own for the field's response, spin-polarised): 6.0 min on 16 vCPUs (Intel Xeon).", "phonopy, phonon spectrum and thermal properties from given force constants (20 atoms): 25 s on 4 vCPUs (Intel Xeon).", "phonopy, phonon density of states from given force constants (20 atoms): 9 s on 4 vCPUs (Intel Xeon).", "phonopy, phonon dispersion from given force constants (20 atoms): 2 s on 4 vCPUs (Intel Xeon).", "Together these used 651 vCPU-hours."]}}